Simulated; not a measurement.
{"formula": "NiZn4", "space_group": "I4/m", "property": "surface energy and work function", "of": {"face": "(1 0 1)", "termination": "Zn, with Zn at 0.59 Å and Ni at 1.24 Å beneath it as cut"}, "method": {"name": "r²SCAN on a slab", "program": "dft", "known_error": "In our r²SCAN tests, work functions were 0.2 eV too low on average and up to 0.7 (37 faces of 16 crystals), and five elements' mean surface energies within 21% of measurement; compounds' are untested."}, "notes": ["The slab has no spin, so any moment that Ni would take up at the face is left out.", "The surface stress is rough: in our test on one face of a metal, it went from 0.8 to 1.9 N/m with the mesh and the thickness.", "The cut breaks 43.8 Zn–Zn (2.58 to 2.73 Å) and 19.5 Ni–Zn (2.60 Å) bonds per nm², for the two new faces together.", "The slab is bare and stoichiometric. A learned potential (PET-OMat) chose its cut and starting positions, from which r²SCAN relaxed it. A reconstruction may have been missed, and no other thickness was tried."], "values": {"surface_energy_J_per_m2": 1.37, "work_function_eV": 4.27, "tensile_surface_stress_averaged_over_directions_N_per_m": 1.9, "outer_atoms_move_out_from_slab_middle_A": {"Zn": -0.16}}, "structure": {"cell": {"a": 5.907, "c": 3.68}, "sites": [["Ni", "2a", 0, 0, 0], ["Zn", "8h", 0.2072, 0.3971, 0]], "relaxed_in": "r²SCAN", "starting_structure": "a calculated one from the Alexandria database", "slab": {"atoms": 25, "thickness_A": 15.6, "surface_cell": {"a": 4.56, "b": 4.56, "gamma": 80.6}}}, "ground_state": {"method": "r²SCAN", "program": "dft", "energy_above_hull_meV_per_atom": 49, "magnetic_order": "none"}, "run_times": {"this_property": ["The learned potential PET-OMat, first guess at the structure, which DFT may not use (5 atoms): 12 s on 4 vCPUs (AMD EPYC).", "The learned potential PET-OMat, screening and relaxations of candidate slabs, 3 runs (at most 112 atoms): from 30 s (1 face) to 1.9 min (15 faces) on 16 vCPUs (Intel Xeon), summing to 3.0 min.", "r²SCAN relaxation in a fixed cell, 3 runs (cell with vacuum): from 14 s (20 atoms, 100 k-points, 5 steps) to 52 s (25 atoms, 64 k-points, 4 steps) on 16 vCPUs, summing to 96 s.", "r²SCAN single point, 5 runs: from 60 s (5 atoms, 3,600 k-points) to 3.7 min (30 atoms, 96 k-points, cell with vacuum) on 4 vCPUs (Intel Xeon), summing to 9.5 min.", "r²SCAN single point (25 atoms, 144 k-points, cell with vacuum): 31 s on 16 vCPUs (AMD EPYC).", "Together these used 2.0 vCPU-hours.", "These runs were for 3 cuts of its faces together."]}}